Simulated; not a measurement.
{"formula": "Cr2Ta2O11", "space_group": "R-3m", "property": "large polarons", "method": {"name": "r²SCAN+rVV10, by Fröhlich's model and Feynman's solution of it, from the band masses, the Born charges and the vibrations at Γ, with the response to a field in r²SCAN", "program": "dft", "known_error": "In our tests on six simple semiconductors and halides, the electrons' coupling lay within 20% of the value that follows from measurements in five (listed by Devreese, arXiv:cond-mat/0004497) and was half of it in CuCl (whose measured phonon we took from memory), and holes, edges of d or f bands and compounds of Pb, Bi or Po weren't tested."}, "notes": ["Spin–orbit coupling is left out. Where an edge is made of the levels of Ta, other than s levels, it can change that carrier's mass severalfold, and the other values change with the mass.", "Masses are in electron masses, at the polar phonons' energy from each band edge, and α is the Fröhlich coupling. The model leaves out short-range forces, which can trap a carrier whatever its α.", "Here k is in the reciprocal vectors of the cell that is given.", "The remaining notes are on the crystal's structure and ground state.", "The gap in r²SCAN+rVV10 is typically 20 to 30% too narrow, by our tests."], "caution": "Some of these results are doubtful; see the notes after them.", "values": {"electron_frohlich_coupling": null, "electron_polaron_binding_meV": null, "electron_polaron_mass_m_e": null, "hole_frohlich_coupling": null, "hole_polaron_binding_meV": null, "hole_polaron_mass_m_e": null, "mean_longitudinal_polar_phonon_meV": null}, "structure": {"cell": {"a": 5.527, "c": 23.794}, "sites": [["Cr", "6c", 0, 0, 0.3815], ["Ta", "6c", 0, 0, 0.1236], ["O", "6c", 0, 0, 0.3157], ["O", "9d", 0.5, 0, 0.5], ["O", "18h", 0.1645, 0.8355, 0.5957]], "relaxed_in": "r²SCAN+rVV10", "starting_structure": "a calculated one from the Open Quantum Materials Database"}, "ground_state": {"method": "r²SCAN+rVV10", "program": "dft", "energy_above_hull_meV_per_atom": 0, "magnetic_order": "none"}, "notes_on_the_results": {"notes": ["A vibration at Γ is too near zero to tell whether the crystal would distort. It lies at 29i cm⁻¹, and its kinetic energy is 92% O.", "ε∞ is 4.75. What follows is for the undistorted crystal, and leaves out any vibration that stays imaginary with the long wave's own field. By the others, 1/ε∞ − 1/ε₀, as a mean over directions, is 0.182. The longitudinal polar modes that screen most lie between 30 and 125 meV. One mean stands for them only roughly. Of all this, only ε∞ counts as a value.", "Electrons, at the zone-boundary point k = (0, 0, 1.5): the conductivity mass is 1.6, and α uses ⟨√m⟩² = 1.9, over 2 bands. Summed over the polar modes, α is 3.79, and with a mean phonon of 64 meV the length √(ħ/2mω) is 5.6 Å. The polaron is bound by 258 meV, and its mass is 5.8. With the band's anisotropy, the coupling is taken to add to the polaron's mass as α = 4.87 would in a round band. The bands' mixing, which is left out, would make the polaron heavier. By direction and band, the masses run from about 0.63 to 12 or more, so one mass stands for them only roughly. So heavy a carrier, with so short a length, may really be a small polaron, which this model doesn't describe. None of these numbers for the electrons counts as a value, since the crystal may distort.", "Holes, at the zone-boundary point k = (0, 0, 1.5): the conductivity mass is 3.1, and α uses ⟨√m⟩² = 4.2, over 3 bands. Summed over the polar modes, α is 5.65, and with a mean phonon of 66 meV the length √(ħ/2mω) is 3.7 Å. The polaron is bound by 409 meV, and its mass is 32. With the band's anisotropy, the coupling is taken to add to the polaron's mass as α = 6.57 would in a round band. The bands' mixing, which is left out, would make the polaron heavier. By direction and band, the masses run from about 1.0 to 15 or more, so one mass stands for them only roughly. The polaron's binding and mass are unsure, since so strongly coupled a carrier may well trap itself and hop, which a large polaron's model doesn't describe. At 0.71 Å⁻¹ from this edge the band is still within 0.04 eV of it, where even the heaviest fitted mass would put it 0.12 eV away. So the band is flatter along that way than the model takes it to be, or has another valley there, and these carriers' values are rough. None of these numbers for the holes counts as a value, since the crystal may distort."]}, "run_times": {"this_property": ["r²SCAN+rVV10 finite-difference Γ-point phonons with their ground state (15 atoms, 108 k-points): 61 s on 16 vCPUs (AMD EPYC).", "r²SCAN DFPT permittivity and Born charges with their ground state (15 atoms, 108 k-points, further k-points of its own for the field's response): 14 s on 16 vCPUs (AMD EPYC).", "r²SCAN+rVV10 single point with band energies (15 atoms, 49 k-points, bands at 56 k-points): 8 s on 16 vCPUs (AMD EPYC).", "Together these used 22 vCPU-minutes."]}}